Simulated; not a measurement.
{"formula": "KBaI3", "space_group": "Cmcm", "property": "orbital make-up of the electronic states", "method": {"name": "r²SCAN+rVV10, with Löwdin's projections of the states", "program": "our DFT code", "known_error": "In our tests on 61 crystals, our DFT code and VASP agreed within 0.05 eV on a centre and 1 point on a share nine times in ten, but another choice of orbitals often changes a share by 10 to 60% of itself, and typically moves a centre by 0.1 eV, or by 0.3 for an early metal's d and 0.7 for a metal's p."}, "notes": ["Our DFT code projects the states on free atoms' orbitals, made orthogonal by Löwdin's method, and our own script averages over energy, so counts and shares are approximate.", "A shell's centre is the mean energy of the middle 80% of its filled states, over all its element's atoms, and its marks are the means around their 10% and 90% points. Its count includes its share of the bonds, so a formally empty shell has one too.", "Energies are from the valence-band top, and states are counted down to −17 eV. A shell may have gaps between its marks, so its centre is a mean and needn't be a level. Weight in a distant band can pull a mark far out, and the centre too.", "The shares of the highest filled and the lowest empty state are means over any states that are degenerate with them. Those within 0.3 eV can differ, since a flatter band nearby can outweigh that state.", "The rest of the states lies in shells that aren't named, such as most elements' outer s, or in no orbital, as between the atoms. Most metals' empty p shells aren't projected on, so their neighbours' counts and shares take in part of that weight.", "The empty d shell of Ba is projected on for the shares, and not for the counts.", "The d shell of Ba is wide enough to take in part of the neighbours' states, so its weight in the filled states can be too high.", "These states are calculated without spin–orbit coupling, which would split Ba 5p and I 5p.", "The remaining notes are on the crystal's structure and ground state.", "The gap of a halide in r²SCAN+rVV10 is typically 25 to 35% too narrow, by our tests.", "With spin–orbit coupling a gap in r²SCAN+rVV10 is usually too narrow, so it needn't be nearer the real one than the gap without."], "structure": {"cell": {"a": 4.861, "b": 15.57, "c": 12.283}, "sites": [["K", "4c", 0, 0.2468, 0.25], ["Ba", "4a", 0, 0, 0], ["I", "4c", 0, 0.9074, 0.25], ["I", "8f", 0, 0.3543, 0.5694]], "relaxed_in": "r²SCAN+rVV10", "starting_structure": "a guess, made by putting other elements into another crystal's structure, and relaxing or resizing it with learned potentials"}, "values": {"filled_shells": {"K 3p": {"electrons_per_atom": 6.0, "centre_eV": -12.68, "lower_mark_eV": -12.7, "upper_mark_eV": -12.6}, "Ba 5p": {"electrons_per_atom": 6.0, "centre_eV": -12.03, "lower_mark_eV": -12.3, "upper_mark_eV": -10.9}, "I 5p": {"electrons_per_atom": 5.7, "centre_eV": -0.93, "lower_mark_eV": -1.6, "upper_mark_eV": -0.3}}, "shares_within_0.3_eV_of_the_valence_band_top_percent": {"I 5p": 97, "Ba 5d": 2, "the rest": 1}, "shares_within_0.3_eV_of_the_conduction_band_bottom_percent": {"Ba 5d": 83, "I 5p": 4, "the rest": 12}, "shares_of_the_highest_filled_state_percent": {"I 5p": 99, "the rest": 1}, "shares_of_the_lowest_empty_state_percent": {"Ba 5d": 82, "I 5p": 3, "the rest": 15}}, "ground_state": {"method": "r²SCAN+rVV10", "program": "our DFT code", "energy_above_hull_meV_per_atom": 53, "magnetic_order": "none"}, "notes_on_the_results": {"notes": ["The highest energy at which K 3p holds most of the states is −12.63 eV, and the next band begins 0.25 eV above that. The highest energy at which Ba 5p holds most of the states is −11.88 eV, and the next band begins 0.60 eV above that.", "The remaining notes are on the crystal's structure and ground state.", "Another structure of this formula, one from Alexandria in space group Pnma, lies 37 meV per atom below the crystal."]}, "run_times": {"this_property": ["Our DFT code, r²SCAN+rVV10 single point with density of states, 2 runs (10 atoms, 108 k-points, 720-point k-mesh for the density of states): 43 to 59 s each on 16 vCPUs (Intel Xeon).", "Of these, the runs added for the analysis of the shells (methods run: r²SCAN+rVV10) used 11 vCPU-minutes.", "Of these, the runs added for the analysis of the band edges (methods run: r²SCAN+rVV10) used 16 vCPU-minutes.", "A calculation may also rest on runs that weren't added for it."]}}